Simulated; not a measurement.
{"formula": "NiZn6", "space_group": "Cmcm", "property": "electric field gradients and quadrupole couplings", "method": {"name": "r²SCAN", "program": "our DFT code", "known_error": "In our tests on 74 crystals, 83 quadrupole couplings of various elements lay typically 10% from the measured ones, and within 25% four times in five, though small ones can be far off."}, "notes": ["The gradients are for atoms at rest. Vzz is the tensor's principal value of largest size. A coupling is the size of eQVzz/h, for the isotope's tabulated quadrupole moment Q (Stone, IAEA, INDC(NDS)-0833, 2021). A site's number counts its element's sites in the structure's order.", "The gradient at Ni is less sure than the known error says. In our repeats of gradients over 0.3 × 10²¹ V/m² that passed our other checks, our DFT code's and VASP's sizes differed by over a quarter at 17 of 48 sites of Ni and 12 of 44 of Ir, against 4% of all others."], "caution": "Some of these results are doubtful; see the notes after them.", "structure": {"cell": {"a": 7.246, "b": 6.399, "c": 8.366}, "sites": [["Ni", "4c", 0, 0.0327, 0.25], ["Zn", "8e", 0.1801, 0, 0], ["Zn", "8f", 0, 0.3453, 0.087], ["Zn", "8g", 0.1877, 0.7107, 0.25]], "relaxed_in": "r²SCAN", "starting_structure": "a calculated one from the Alexandria database"}, "values": {"sites": {"Ni": {"Vzz_1e21_V_per_m2": -0.67, "asymmetry": 0.14, "isotope": "61Ni", "quadrupole_coupling_size_MHz": 2.63, "highest_NQR_line_MHz": 1.32}, "Zn1": {"Vzz_1e21_V_per_m2": 5.7, "asymmetry": 0.71, "Vzz_axis": "at 83° to its shortest bond (to Ni)", "isotope": "67Zn", "quadrupole_coupling_size_MHz": 16.8, "highest_NQR_line_MHz": 4.67}, "Zn2": {"Vzz_1e21_V_per_m2": -7.92, "asymmetry": 0.5, "Vzz_axis": "along its bonds to Ni and Zn", "isotope": "67Zn", "quadrupole_coupling_size_MHz": 23.4, "highest_NQR_line_MHz": 6.71}, "Zn3": {"Vzz_1e21_V_per_m2": -7.33, "asymmetry": 0.31, "Vzz_axis": "towards a neighbouring Ni", "isotope": "67Zn", "quadrupole_coupling_size_MHz": 21.6, "highest_NQR_line_MHz": 6.37}}}, "ground_state": {"method": "r²SCAN", "program": "our DFT code", "energy_above_hull_meV_per_atom": 48, "magnetic_order": "none"}, "notes_on_the_results": {"notes": ["At Ni, a coarser mesh of k-points may change the gradient by up to a quarter, or by 0.04 × 10²¹ V/m² where it is small."]}, "run_times": {"this_property": ["Our DFT code, r²SCAN single point with electric field gradients, 2 runs (14 atoms): 12 s (500 k-points) and 23 s (968 k-points) on 16 vCPUs (AMD EPYC)."]}}